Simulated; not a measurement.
{"formula": "Ba2LuOsO6", "space_group": "Fm-3m", "property": "band gap", "method": {"name": "HSE06, without phonons or spin–orbit coupling", "program": "dft", "known_error": "In our one test on a magnet of a 4d or 5d metal HSE06's gap was about 2 eV wider than the measured one, and in 44 magnetic insulators of 3d metals it missed by 0.7 eV on average."}, "notes": ["Whether the gap is direct is judged in the zone of the magnetic cell, which is twice as large as the crystal's primitive cell and folds its bands.", "Spin–orbit coupling, which is left out, may change this gap.", "The remaining notes are on the crystal's structure and ground state.", "The magnetic orders were compared without spin–orbit coupling, which is strong on Os, and can change which is lowest.", "r²SCAN can choose the wrong magnetic order, or give one to a crystal that really has none."], "values": {"band_gap_eV": 1.9, "gap_type": "indirect", "least_direct_gap_eV": 2.15, "band_gap_with_spin_orbit_eV": null}, "structure": {"cell": {"a": 8.3}, "sites": [["Ba", "8c", 0.25, 0.25, 0.25], ["Lu", "4a", 0, 0, 0], ["Os", "4b", 0.5, 0.5, 0.5], ["O", "24e", 0.2629, 0, 0]], "relaxed_in": "r²SCAN", "starting_structure": "a calculated one from the Alexandria database"}, "ground_state": {"method": "r²SCAN", "program": "dft", "energy_above_hull_meV_per_atom": 0, "band_gap_eV": 0.71, "band_gap_with_spin_orbit_eV": 0.72, "magnetic_order": "antiferromagnetic"}, "notes_on_the_results": {"notes": ["HSE06 with spin–orbit coupling isn't set up here for magnets. The change that the coupling makes in r²SCAN would leave a gap of 1.92 eV, but what it does to this partly filled shell there needn't hold in HSE06."]}, "run_times": {"this_property": ["HSE06 single point (20 atoms, 32 k-points, spin-polarised): 29 s on 16 vCPUs (AMD EPYC)."]}}